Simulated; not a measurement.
{"formula": "Be2Ge2As3P", "space_group": "C2", "property": "lattice thermal conductivity", "of": {"temperature_K": 300}, "method": {"name": "the phonons' Boltzmann equation with three-phonon, four-phonon and isotope scattering, and wave-like tunnelling between branches, on forces from r²SCAN", "program": "The DFT code, phono3py 4.13 and FourPhonon 1.3, with our own scripts for the force constants", "known_error": "In our test of r²SCAN near 300 K on 44 crystals that are bonded in three dimensions, it lay typically 13% above single crystals' measured values and 50% above polycrystals', and one in ten was off by a factor of 2."}, "notes": ["As and P are ordered here on sites with like surroundings, over which a real sample may mix them at random. The conductivity is the ordered model's. Scattering by disorder is left out, so the disordered alloy's may be several times lower, above all where it mixes unlike masses.", "The conductivity is a mean over directions, for the perfect lattice as it is at 0 K, whether or not that survives to this temperature.", "The force constants were fitted to the forces in 178 randomly displaced supercells, with Born charges found by perturbation theory with r²SCAN.", "The strongest bonds set the cubic forces' share, which says little of a loosely held atom.", "The carriers' medians are weighted by the heat that each mode carries, and that of the free path needn't be the product of the other two. These medians follow whichever modes still carry the heat, so more scattering can raise them.", "Branches are counted from the lowest at each wavevector.", "The phonons' mesh has 1,210 wavevectors, and a listed mode's share of the heat is that of all its equivalent wavevectors together. The modes nearest Γ also stand for the longer waves that the mesh misses, so their shares, and those of the lowest frequencies, depend on the mesh.", "The grains' walls are taken to scatter every phonon. The values by axis within one grain have the bulk crystal's tunnelling.", "An element's sites are numbered in the order in which the structure lists them.", "Wavevectors q are in the reciprocal axes of the conventional cell."], "structure": {"cell": {"a": 11.984, "b": 5.35, "c": 5.342, "beta": 116.46}, "sites": [["Be", "4c", 0.1216, 0, 0.8631], ["Ge", "4c", 0.1235, 0.4864, 0.379], ["As", "2a", 0, 0.7696, 0], ["As", "4c", 0.2501, 0.2428, 0.2199], ["P", "2b", 0, 0.2189, 0.5]], "relaxed_in": "r²SCAN", "starting_structure": "a calculated one from the Open Quantum Materials Database"}, "values": {"conductivity_W_per_m_K": 41, "conductivity_by_axis_W_per_m_K": {"a": 40, "b": 42, "c": 41}, "isotopically_pure_conductivity_W_per_m_K": 45, "conductivity_in_100_nm_grains_W_per_m_K": 12, "conductivity_by_axis_within_one_100_nm_grain_W_per_m_K": {"a": 12, "b": 13, "c": 13}, "frequency_below_which_heat_is_carried_in_100_nm_grains_cm-1": {"50%": 89, "90%": 160}, "percent_of_heat_by_the_lowest_three_branches_in_100_nm_grains": 65, "lattice_thermal_diffusivity_mm2_per_s": 23, "isochoric_heat_capacity_MJ_per_m3_K": 1.81, "heat_carriers": {"median_free_path_nm": 300, "median_speed_km_per_s": 3.1, "median_lifetime_ps": 88, "percent_of_heat_capacity_that_carries_half_the_heat": 1.1}, "frequency_below_which_heat_is_carried_cm-1": {"50%": 65, "90%": 117}, "percent_of_heat_by_frequency_cm-1": {"0 to 40": 27, "40 to 60": 16, "60 to 80": 26, "80 to 100": 16, "100 to 120": 6, "120 to 140": 4, "140 to 160": 2, "over 160": 3}, "percent_of_heat_by_branch": {"1": 36, "2": 25, "3": 26, "4": 3, "5": 3, "6": 2, "7 to 24": 6}, "modes_that_carry_the_most_heat": [{"branch": 3, "at": "q = (0, 1/11, 0)", "equivalent_wavevectors": 2, "frequency_cm-1": 31, "speed_km_per_s": 5.5, "lifetime_ps": 540, "percent_of_heat": 3.0}, {"branch": 1, "at": "q = (1/5, 1/11, 0)", "equivalent_wavevectors": 4, "frequency_cm-1": 26, "speed_km_per_s": 3.0, "lifetime_ps": 970, "percent_of_heat": 3.0}, {"branch": 3, "at": "q = (1/5, 0, 0)", "equivalent_wavevectors": 2, "frequency_cm-1": 34, "speed_km_per_s": 5.4, "lifetime_ps": 440, "percent_of_heat": 2.5}, {"branch": 1, "at": "q = (0, 1/11, 1/11)", "equivalent_wavevectors": 4, "frequency_cm-1": 27, "speed_km_per_s": 3.1, "lifetime_ps": 700, "percent_of_heat": 2.2}, {"branch": 1, "at": "q = (0, 0, 1/11)", "equivalent_wavevectors": 2, "frequency_cm-1": 22, "speed_km_per_s": 3.6, "lifetime_ps": 660, "percent_of_heat": 1.7}, {"branch": 3, "at": "q = (0, 0, 1/11)", "equivalent_wavevectors": 2, "frequency_cm-1": 37, "speed_km_per_s": 5.7, "lifetime_ps": 260, "percent_of_heat": 1.7}, {"branch": 2, "at": "q = (0, 1/11, 1/11)", "equivalent_wavevectors": 4, "frequency_cm-1": 31, "speed_km_per_s": 3.7, "lifetime_ps": 310, "percent_of_heat": 1.5}, {"branch": 3, "at": "q = (1/5, 0, −1/11)", "equivalent_wavevectors": 2, "frequency_cm-1": 39, "speed_km_per_s": 5.7, "lifetime_ps": 180, "percent_of_heat": 1.2}], "heat_capacity_weighted_anharmonic_linewidth_percent_of_frequency": 0.29, "cubic_forces_at_classical_thermal_displacements_percent_of_harmonic": 15, "four_phonon_percent_of_heat_carrying_phonons_scattering": 5, "tunnelling_percent_of_conductivity": 0}, "ground_state": {"method": "r²SCAN", "program": "dft", "energy_above_hull_meV_per_atom": 3, "magnetic_order": "none"}, "notes_on_the_results": {"notes": ["The conductivity would be 6% higher without four-phonon scattering, and unchanged in the relaxation-time approximation.", "Our own correction for the longest sound waves, which phono3py's mesh samples poorly, gives 12% of the conductivity.", "By the fitted force constants, the lowest optical mode at Γ is 112 cm⁻¹, with 51% of its kinetic energy on As (28% on As2 and 23% on As1) and 43% on Ge; and the lowest mode of the waves that double the cell, at q = (1/2, 1/2, 1/2), is 80 cm⁻¹, with 57% of its kinetic energy on As (44% on As2 and 13% on As1) and 41% on Ge.", "A separate calculation of its harmonic spectrum, by frozen waves, found no imaginary mode at its own wavevectors.", "The remaining notes are on the crystal's structure and ground state.", "At its size, the gap in r²SCAN is typically 20 to 40% too narrow, by our tests, and can be under half the real one."]}, "run_times": {"this_property": ["Drawing of randomly displaced supercells: 1 s on 4 vCPUs (AMD EPYC).", "r²SCAN single point, 106 runs: from 9 s (24 atoms, 9 k-points) to 26 s (32 atoms, 12 k-points) on 4 vCPUs (AMD EPYC), summing to 34 min.", "r²SCAN single point, 76 runs: from 8 s (40 atoms, 9 k-points) to 17 s (40 atoms, 3×3×3 k-mesh) on 16 vCPUs (AMD EPYC), summing to 13 min.", "r²SCAN DFPT permittivity and Born charges with their ground state (8 atoms, 128 k-points, 432-point k-mesh for the density and further k-points of its own for the field's response): 83 s on 16 vCPUs (AMD EPYC).", "phono3py and FourPhonon, phonon Boltzmann transport with three-phonon scattering and randomly sampled four-phonon processes, after a fit of force constants to given forces (8 atoms, 1,210 three-phonon q-points): 6.1 min on 16 vCPUs (AMD EPYC).", "Together these used 7.8 vCPU-hours."]}}